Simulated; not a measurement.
{"formula": "Mg2Co2Ge", "space_group": "P4/mbm", "property": "magnetic ground state among collinear orders", "method": {"name": "r²SCAN", "program": "dft", "known_error": "On metals of V to Ni other than oxides and halides in our tests, it told rightly whether a magnet has a net moment or is an antiferromagnet in 82 of 96, made strong magnets' net moments 14% too large on average, and gave moments to 13 of 22 that have no magnetic order. Its competing phases and elements may have used any of our builds. Put on one zero, their energies agreed within 0.13 meV per atom in nine of ten, but about one magnetic run in fifty ended in another state."}, "notes": ["The moments are spins alone, and a site's is that within a sphere whose radius is about 0.4 of its atom's shortest bond.", "r²SCAN puts the magnetic metals Cr, Fe and Co too low in energy beside many of their compounds, so one that has been made can seem unstable, most of all where that element is among its competing phases.", "Plain r²SCAN's moments in the antiferromagnetic metals that we tested were about right where the measured ones are large, but 1 to 2 μB too high where those are about 2 μB or less. Plain r²SCAN also gives moments, small or large, to many metals that have no magnetic order."], "caution": "Some of these results are doubtful; see the notes after them.", "values": {"magnetic_order": "antiferromagnetic", "kind_of_order_is_decided_in_this_method": true, "net_moment_μB_per_formula_unit": 0.0, "site_moments_μB": {"Co": [1.31, -1.31]}, "list_of_orders": [{"order": "the ground state's order (spins opposed in all of the Co–Co pairs at 3.25 Å and all at 4.21 Å)", "energy_meV_per_magnetic_atom": -41}, {"order": "spins opposed in half of the Co–Co pairs at 3.25 Å and all at 4.21 Å", "energy_meV_per_magnetic_atom": -23}, {"order": "spins opposed in all of the Co–Co pairs at 3.25 Å and none at 4.21 Å", "energy_meV_per_magnetic_atom": -17.1}, {"order": "spins opposed in half of the Co–Co pairs at 3.25 Å and none at 4.21 Å (0.9 μB on Co)", "energy_meV_per_magnetic_atom": -6.2}, {"order": "parallel spins (0.6 μB on Co)", "energy_meV_per_magnetic_atom": 0}]}, "structure": {"cell": {"a": 5.952, "c": 4.255}, "sites": [["Mg", "4g", 0.1692, 0.6692, 0], ["Co", "4h", 0.3674, 0.8674, 0.5], ["Ge", "2b", 0, 0, 0.5]], "relaxed_in": "r²SCAN", "starting_structure": "a calculated one from the Alexandria database"}, "ground_state": {"method": "r²SCAN", "program": "dft", "energy_above_hull_meV_per_atom": 168}, "notes_on_the_results": {"notes": ["By their coarse meshes of k-points, the list's energies can be several meV off.", "Spins are parallel out to 2.23 Å, and opposed in all of the Co–Co pairs at 3.29 Å and in all at 4.25 Å.", "This is the lowest state found from 13 collinear starts. The list's distances and energies, per Co, are from rougher runs with fewer k-points, on the structure relaxed from parallel spins. With the two compared states relaxed and with the full k-points, this state lies 50 meV per Co below parallel spins. The list leaves out further states, from −1.7 up."]}}